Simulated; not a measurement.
{"formula": "NaAgPuS3", "space_group": "P2_1/m", "property": "refractive index and optical absorption", "method": {"name": "r²SCAN by independent particles, moved to HSE06's gap, without excitons, local fields, phonons or spin–orbit coupling", "program": "dft", "known_error": "We have no test on magnets, and in our tests on 54 other crystals with direct gaps over 1.2 eV, it missed the refractive index measured below the gap by 3% on average."}, "notes": ["Spin–orbit coupling, which is left out, splits a partly filled f shell, and may change the gap and this spectrum markedly.", "The onsets share the error of HSE06's gap. We have no test on such magnets, and in our tests on four magnetic dioxides of actinides HSE06 missed the measured gap by 0.3 eV on average.", "Coordinates of k are in the reciprocal axes of the conventional cell.", "The remaining notes are on the crystal's structure and ground state.", "A partly filled 5f shell has several states in r²SCAN, and a calculation can end in one that is up to 0.1 eV per atom above the lowest, with another gap and another ranking of the magnetic orders.", "r²SCAN puts the filled 5f levels of plutonium too high and the empty ones too low, so the real gap may be much wider than r²SCAN's.", "r²SCAN can choose the wrong magnetic order, or give one to a crystal that really has none."], "caution": "Some of these results are doubtful; see the notes after them.", "values": {"refractive_index_at_long_wavelengths": 2.72, "electronic_permittivity": 7.37, "refractive_index_at_589_nm": 2.46, "refractive_index_at_589_nm_by_polarisation": {"nearly perpendicular to the bc plane": 2.3, "at 5° from c": 2.46, "along b": 2.62}, "birefringence_at_long_wavelengths": 0.762, "birefringence_at_589_nm": 0.323, "abbe_number": null, "onset_of_direct_absorption_at_1_per_μm_eV": 1.25, "onset_above_band_gap_eV": 0.12, "onset_of_direct_absorption_at_10_per_μm_eV": 1.41, "direct_absorption_at_589_nm_per_μm": 12, "efficiency_of_an_ideal_solar_cell_0.5_μm_thick_by_direct_absorption_percent": 28.9}, "structure": {"cell": {"a": 7.122, "b": 4.09, "c": 9.969, "beta": 101.52}, "sites": [["Na", "2e", 0.1305, 0.25, 0.1666], ["Ag", "2e", 0.8514, 0.25, 0.4414], ["Pu", "2e", 0.3703, 0.25, 0.8237], ["S", "2e", 0.0147, 0.25, 0.6895], ["S", "2e", 0.5147, 0.25, 0.3125], ["S", "2e", 0.721, 0.25, 0.0093]], "relaxed_in": "r²SCAN", "starting_structure": "a calculated one from the Alexandria database"}, "ground_state": {"method": "r²SCAN", "program": "dft", "energy_above_hull_meV_per_atom": 21, "magnetic_order": "ferromagnetic", "kind_of_order_is_decided_in_this_method": false}, "notes_on_the_results": {"notes": ["Every transition is moved up by 0.75 eV, which makes the least direct gap 1.24 eV, as in HSE06. The band gap in HSE06 is 1.14 eV, and without phonons nothing is absorbed between the two.", "The transition across r²SCAN's least direct gap, at the zone-boundary point k = (0.5, 0, −0.5), is weak: its Kane energy 2|p|²/m is 0.09 eV, as a mean over polarisations. The first transition at that point whose mean Kane energy is 1 eV or more lies 2.50 eV higher.", "The polarisations' onsets lie close together: their spread, from where one reaches 1 per μm to where all do, is 0.08 eV.", "Up to 8 eV, the mean ε₂, smoothed by 0.1 eV, has peaks of 5.7 at 1.5 eV, 4.1 at 2.4 eV, 2.5 at 3.3 eV and 4.8 at 4.6 eV.", "Light of 589 nm lies above the direct gap, so the index there is the real part of a complex one, which we haven't tested and which can change fast with the wavelength. The mean index doesn't rise from 656 nm to 486, where it is 2.76 and 2.09, so it has no Abbe number.", "Sunlight (AM1.5G) offers 43.0 mA/cm² above the band gap of 1.14 eV, of which a film 500 nm thick on a mirror, with no reflection at its front, absorbs 37.3 by direct transitions. With only the radiative loss of a perfect absorber with that gap, a film's efficiency would be 28.9%. That is as uncertain as the absorption near the edge.", "The shift exceeds the gap that it corrects, so the strength of the absorption near the edge is uncertain. Where that absorption is strong, the index is uncertain too, even at long wavelengths. In a magnet one shift for all transitions is crude, and those within an ion's own shell, which colour many such crystals, are missing. With Pu, spin–orbit coupling could lower the edge by anything from almost nothing to about 1.2 eV, and no value from this spectrum is corrected for that. If p, d or f levels of Pu form a band edge, spin–orbit coupling mixes them, which can brighten a weak or forbidden transition, though not one that parity forbids. r²SCAN misplaces the f levels of Pu, so the transitions from or to them are unreliable.", "The remaining notes are on the crystal's structure and ground state.", "The ground state's moments on plutonium are the spins alone, without the orbital moments that spin–orbit coupling brings. The real moments on plutonium, and their order, may be quite different, or they may vanish.", "The magnetic order is undecided, since the lowest states are too close to rank with confidence.", "The gap depends on the order: in r²SCAN and on the same k-points, another state, with opposed spins and no net moment, has a gap that is 0.07 eV wider."]}, "run_times": {"this_property": ["HSE06 single point with band energies (12 atoms, 30 k-points, bands at 10 k-points, spin-polarised): 10 min on 16 vCPUs (Intel Xeon).", "PBEsol+U single point, 2 runs (12 atoms, 12 k-points, spin-polarised): 21 s to 3.3 min each on 4 vCPUs (Intel Xeon).", "PBEsol+U search for the lowest filling of the orbitals (12 atoms, 12 k-points, spin-polarised, light settings): 6.1 min on 4 vCPUs (Intel Xeon).", "HSE06 single point with band energies, with its SCF unconverged, 2 runs (12 atoms, 30 k-points, bands at 10 k-points, spin-polarised): 2.1 to 2.6 min each on 16 vCPUs (Intel Xeon).", "r²SCAN single point with independent-particle optics, 2 runs (12 atoms, 144 k-points, spin-polarised): 76 s (1 k-point for the optics, 40 empty bands) and 9.6 min (77 empty bands, k·p interpolation between the k-points) on 16 vCPUs (Intel Xeon).", "Together these used 7.5 vCPU-hours."]}}